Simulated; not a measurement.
{"formula": "Sc3Co2RuSn3", "space_group": "P-62m", "property": "plasma frequency and Fermi velocity", "method": {"name": "r²SCAN", "program": "The DFT code and BoltzTraP2 26.3.1", "known_error": "In our tests on 28 metals, its plasma frequencies missed the measured ones by 13% in the median and were mostly too high, most of all in the magnets Fe and FeSn, at 1.7 and 2.6 times the measured."}, "notes": ["BoltzTraP2 interpolated the bands from 784 irreducible k-points. The sums over the Fermi surface are at 300 K, without spin–orbit coupling, averaged over magnetic domains. The plasma frequency is Drude's, unscreened. All electrons are taken to have one mean free path λ, which isn't calculated. Correlations that make electrons heavier are left out.", "These are the figures of the magnetic order that is given, and can change much with that order.", "The remaining notes are on the crystal's structure and ground state.", "r²SCAN puts the magnetic metals Cr, Fe and Co too low in energy beside many of their compounds, so one that has been made can seem unstable, most of all where that element is among its competing phases.", "r²SCAN can give a metal moments that are too large, or that the real one lacks, and can choose the wrong order."], "caution": "The crystal's structure or ground state is in some doubt; see the notes after the results.", "structure": {"cell": {"a": 7.46, "c": 3.364}, "sites": [["Sc", "3f", 0.3867, 0, 0], ["Co", "2d", "1/3", "2/3", 0.5], ["Ru", "1a", 0, 0, 0], ["Sn", "3g", 0.7127, 0, 0.5]], "relaxed_in": "r²SCAN", "starting_structure": "a calculated one from the Alexandria database"}, "values": {"plasma_frequency_eV": 1.75, "rms_fermi_velocity_1e5_m_per_s": 1.92, "resistivity_times_mean_free_path_1e-16_ohm_m2": 33.9, "lowest_plasma_frequency_eV": 1.44, "highest_plasma_frequency_eV": 1.88, "resistivity_times_mean_free_path_along_best_axis_1e-16_ohm_m2": 30.2, "resistivity_times_mean_free_path_along_worst_axis_1e-16_ohm_m2": 44.9}, "ground_state": {"method": "r²SCAN", "program": "dft", "energy_above_hull_meV_per_atom": 63, "magnetic_order": "antiferromagnetic"}, "notes_on_the_results": {"notes": ["The plasma frequency is 1.88 eV in the ab plane and 1.44 along c, with a root mean square of 1.75. On their own k-mesh, these sums have 0.57 states per eV and atom at the Fermi level.", "The resistivity times λ is 30.2 × 10⁻¹⁶ Ω m² in the ab plane and 44.9 along c, with a harmonic mean of 33.9.", "The remaining notes are on the crystal's structure and ground state.", "In its magnetic order, a distortion shifts atoms by up to 0.02 Å, which is averaged out in the structure that is given."]}, "run_times": {"this_property": ["r²SCAN single point with band energies, 8 runs (18 atoms, 360 k-points, spin-polarised): from 52 s (bands at 54 k-points) to 4.2 min (bands at 320 k-points) on 16 vCPUs (AMD EPYC), summing to 24 min.", "BoltzTraP2, band interpolation and Boltzmann transport, 4 runs (18 atoms): from 4 s (18 bands, 54 irreducible k-points) to 8 s (20 bands, 784 irreducible k-points) on 4 vCPUs (AMD EPYC), summing to 20 s.", "Together these used 6.4 vCPU-hours."]}}